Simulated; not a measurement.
{"formula": "Ba2PtZn2", "space_group": "C2/m", "property": "plasma frequency and Fermi velocity", "method": {"name": "r²SCAN", "program": "The DFT code and BoltzTraP2 26.3.1", "known_error": "In our tests on 28 metals, its plasma frequencies missed the measured ones by 13% in the median and were mostly too high, most of all in the magnets Fe and FeSn, at 1.7 and 2.6 times the measured."}, "notes": ["BoltzTraP2 interpolated the bands from 1411 irreducible k-points. The sums over the Fermi surface are at 300 K, without spin–orbit coupling. The plasma frequency is Drude's, unscreened. All electrons are taken to have one mean free path λ, which isn't calculated. Correlations that make electrons heavier are left out."], "values": {"plasma_frequency_eV": 2.77, "rms_fermi_velocity_1e5_m_per_s": 4.02, "resistivity_times_mean_free_path_1e-16_ohm_m2": 27.8, "lowest_plasma_frequency_eV": 2.47, "highest_plasma_frequency_eV": 3.13, "resistivity_times_mean_free_path_along_best_axis_1e-16_ohm_m2": 22.9, "resistivity_times_mean_free_path_along_worst_axis_1e-16_ohm_m2": 33.4}, "structure": {"cell": {"a": 12.122, "b": 4.372, "c": 12.293, "beta": 113.5}, "sites": [["Ba", "4i", 0.0881, 0, 0.3872], ["Ba", "4i", 0.2982, 0, 0.867], ["Pt", "4i", 0.4277, 0, 0.1834], ["Zn", "4i", 0.0359, 0, 0.9088], ["Zn", "4i", 0.3722, 0, 0.3641]], "relaxed_in": "r²SCAN", "starting_structure": "a calculated one from the Alexandria database"}, "ground_state": {"method": "r²SCAN", "program": "dft", "energy_above_hull_meV_per_atom": 32, "magnetic_order": "none"}, "notes_on_the_results": {"notes": ["The plasma frequency is 3.13 eV at 11° from [101], 2.67 along b and 2.47 at 11° from [10−1], with a root mean square of 2.77. On their own k-mesh, these sums have 0.54 states per eV and atom at the Fermi level.", "The resistivity times λ is 22.9 × 10⁻¹⁶ Ω m² at 11° from [101], 29.2 along b and 33.4 at 12° from [10−1], with a harmonic mean of 27.8."]}, "run_times": {"this_property": ["r²SCAN single point with band energies, 7 runs (10 atoms, 180 k-points): from 13 s (bands at 82 k-points) to 46 s (bands at 1,411 k-points) on 16 vCPUs (AMD EPYC), summing to 3.1 min.", "BoltzTraP2, band interpolation and Boltzmann transport, 4 runs (10 atoms, 7 bands): from 2 s (82 irreducible k-points) to 13 s (1,411 irreducible k-points) on 4 vCPUs, summing to 23 s.", "Together these used 51 vCPU-minutes."]}}